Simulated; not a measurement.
{"material": "amorphous Si₂₅Sb₇Te₆₈", "nominal_atomic_percent": {"Sb": 7.0, "Si": 25.0, "Te": 68.0}, "how_its_cells_were_made": "A learned potential (a NEP) cooled 6 melts of about 100 atoms (starting temperature 1200 K) at 0.7 K/ps, under 0.3 GPa, and another, PET-MAD, annealed them. VASP, in r²SCAN+rVV10 without spin, then relaxed each glass's atoms and volume at 0 K. The melts were cooled under a load, which was chosen to bring six trial glasses near their measured densities. So fast a quench leaves more disorder than a real glass has, and the composition may really crystallise or unmix.", "cell": "Number 2 of 6. One cell's values scatter about the glass's.", "atoms_in_the_cell": {"Sb": 8, "Si": 25, "Te": 69}, "structure": {"method": "A learned potential's quench, last relaxed in r²SCAN+rVV10 by our DFT code.", "cubic_cell_side_angstrom": 15.525, "positions_angstrom": {"Sb": [[13.68, 9.07, 14.42], [3.84, 7.15, 10.31], [13.43, 15.46, 9.64], [14.42, 9.16, 8.1], [0.42, 10.02, 3.27], [14.45, 15.44, 5.81], [2.28, 4.7, 10.3], [10.26, 14.71, 7.01]], "Si": [[8.28, 6.14, 2.89], [6.48, 12.19, 3.14], [1.23, 3.32, 3.43], [4.13, 3.22, 11.44], [2.12, 8.66, 6.4], [0.43, 11.78, 0.22], [12.24, 8.85, 10.96], [0.66, 0.94, 11.66], [4.32, 4.55, 13.4], [11.89, 4.37, 13.16], [8.02, 12.25, 9.66], [5.99, 4.18, 8.46], [11.72, 1.1, 3.93], [2.48, 1.62, 14.45], [8.7, 5.48, 6.34], [7.97, 10.15, 1.3], [11.26, 0.47, 13.22], [8.93, 14.03, 10.87], [6.54, 6.2, 0.31], [7.14, 11.66, 13.17], [7.01, 12.95, 6.65], [10.8, 1.81, 0.39], [13.84, 7.03, 11.04], [2.39, 1.36, 5.61], [10.89, 5.9, 9.77]], "Te": [[6.16, 2.32, 10.22], [12.52, 0.04, 15.36], [7.88, 14.97, 5.45], [12.63, 10.26, 2.74], [13.68, 13.45, 7.65], [2.14, 15.36, 0.71], [6.94, 3.66, 6.15], [4.97, 10.57, 13.89], [15.3, 1.61, 2.2], [4.56, 6.87, 1.5], [13.15, 3.06, 3.19], [11.31, 1.76, 6.31], [4.2, 3.11, 15.47], [0.53, 7.98, 10.28], [11.8, 4.16, 0.15], [3.56, 2.36, 3.62], [6.92, 14.12, 12.47], [3.27, 0.76, 12.12], [8.75, 7.7, 0.75], [0.17, 1.67, 9.32], [6.53, 6.25, 9.78], [4.45, 13.86, 0.24], [1.36, 10.71, 12.15], [5.85, 13.29, 8.87], [0.83, 12.8, 2.45], [9.62, 1.24, 2.55], [9.19, 0.48, 9.34], [13.37, 10.93, 10.17], [5.48, 10.4, 1.61], [13.98, 5.86, 13.3], [3.57, 4.17, 7.6], [3.9, 1.37, 7.61], [4.19, 7.79, 7.5], [9.54, 4.32, 8.42], [5.28, 11.75, 5.33], [2.99, 9.05, 4.11], [3.96, 10.73, 11.25], [12.53, 9.11, 5.25], [7.84, 10.25, 11.18], [8.88, 11.32, 3.34], [0.22, 2.44, 13.65], [6.5, 5.85, 13.36], [1.12, 5.59, 2.47], [13.27, 5.22, 9.39], [1.58, 14.5, 5.54], [6.29, 14.56, 2.21], [9.04, 11.57, 7.46], [7.63, 4.21, 1.44], [8.03, 7.86, 6.39], [1.73, 12.94, 13.85], [14.61, 7.02, 4.06], [11.13, 9.32, 13.13], [6.35, 7.24, 4.11], [8.8, 11.78, 15.08], [12.61, 7.87, 1.28], [10.59, 8.29, 9.1], [12.78, 14.36, 3.72], [12.41, 2.26, 11.79], [9.92, 5.46, 12.06], [0.52, 3.08, 5.87], [13.51, 11.8, 15.05], [9.09, 1.44, 14.1], [10.23, 5.36, 4.29], [11.12, 13.69, 12.1], [0.43, 6.75, 6.49], [1.04, 10.77, 7.32], [1.15, 9.37, 0.55], [2.36, 6.04, 13.13], [14.93, 14.28, 11.76]]}}, "density": {"method": "The volume that VASP's r²SCAN+rVV10 gave after the learned potential's quench.", "known_error": "It was about 4% under the measured density in 32 chalcogenide glasses and films.", "g_per_cm3": 4.65}, "thermal_conductivity": {"method": "Calculated by the harmonic theory of Allen and Feldman, in r²SCAN+rVV10 without spin, by our plane-wave PAW DFT code. That relaxed the cell's atoms again at its volume, to 0.003 eV/Å, and found its force constants by perturbation theory, at 300 eV and Γ. They were interpolated to 4×4×4 wavevectors, with the long-ranged forces of the Born charges. A mode's diffusivity sums its couplings to the others by the heat flux, and we gave that sum's delta function a Gaussian's standard deviation of 0.31 meV, which is four spacings of the lower half of the modes. The modes have Bose–Einstein statistics, and the structure is frozen at every temperature. Anharmonicity, the long free paths of sound waves, any electrons' heat and a film's interfaces are left out.", "known_error": "It usually reads low, and it failed its check on changes. For about 35 chalcogenide glasses and films at room temperature, it gave a median of about 0.75 of the measured value, and 0.6 to 1.15 for eight in ten. Most bulk selenides read about 0.7, as did Ge₂Sb₂Te₅, the best-measured film, while one laboratory's films and two Te-rich glasses mostly read high. It followed the changes among bulk Ge–Ga–Se glasses, but among like tellurides it did worse than assuming none. Other temperatures are unchecked, and many such glasses soften or crystallise below 600 K.", "at_300_k_w_per_m_k": 0.111, "along_x_y_and_z_at_300_k_w_per_m_k": [0.0829, 0.0963, 0.153], "by_temperature_w_per_m_k": {"100 K": 0.101, "150 K": 0.106, "200 K": 0.109, "250 K": 0.11, "300 K": 0.111, "400 K": 0.112, "500 K": 0.112, "600 K": 0.112}}, "dielectric_response": {"method": "Perturbation theory in r²SCAN+rVV10 by our DFT code, on one shifted k-point, with the ions' part from the harmonic modes at Γ. One soft mode can dominate that part in a cell.", "known_error": "These weren't checked against measurements, and defect levels in a quenched cell's gap can inflate them. In 99 chalcogenide cells the electronic constant was a median 6% above that of a method in VASP, and the static one 9%.", "electronic_dielectric_constant": 9.75, "static_dielectric_constant": 14.3, "mean_born_charges_e": {"Sb": 2.42, "Si": 1.86, "Te": -0.95}}, "run_times": ["r²SCAN+rVV10 relaxation, perturbation theory with a field and Allen–Feldman sums in our DFT code (102 atoms): 2,964 s on 16 vCPUs (AMD EPYC)."]}